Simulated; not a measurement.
{"formula": "W2MoMn3B4", "space_group": "Amm2", "property": "barrier to an atom's migration", "of": {"atom": "B", "mechanism": "vacancy", "path": "the easiest that leads in all three directions"}, "method": {"name": "r²SCAN in a supercell, on paths from nudged elastic bands in the learned potential PET-OMat", "program": "The DFT code, with UPET 0.3.1 and ASE 3.30 for the paths", "known_error": ""}, "notes": ["The barrier is the least energy, above the lowest form of one isolated vacancy, at which the hops that were found join into one network in three directions. The energy to make the vacancy, its binding to other defects, and zero-point motion are left out.", "The supercell has 80 atoms and repeats every 10.2 Å, with the crystal's lattice held. The vacancy is neutral, since the crystal is a metal.", "The potential's own figures and the size corrections come from structures that the learned potential PET-OMat relaxed and DFT didn't. The potential was trained on PBE.", "Each energy has its own size correction, for the strain between the defect and its periodic copies, which the potential finds in a cell of 320 atoms.", "An element's sites are numbered in the order in which the structure lists them.", "The search follows a limited number of forms and hops, and can miss a lower path.", "Fixed settings of the search for hops, unless a run says otherwise: BFGS relaxes the defect's forms to 0.015 eV/Å or for 150 steps, whichever comes first. Each hop is first relaxed halfway along, in up to 5 of the roomiest ways past the atoms in between. Only hops that may bear on a barrier, and a few more, get a band, by one of those ways. Another way gets one only if its middle lies below that band's top, so a lower way can be missed. A band starts with 5 to 9 images between its ends, and has springs of 1 eV/Å² and the improved tangent. FIRE moves it to 0.3 eV/Å or for 25 steps, and then, with its top image climbing and looser limits for the others, to 0.04 eV/Å or for 80 steps. A band that passes a resting place is split there. A top image that hasn't settled is then moved on its own, by BFGS. A hop is given up if its ends relax to other places, if over 0.12 eV/Å is left on its top image, or if an atom jumps over 2.2 Å between images. In a larger cell BFGS relaxes each form and saddle to 0.01 eV/Å or for 110 steps, with a saddle kept from moving along its unstable mode, or along its band if none is found. It counts as lost there if its fastest atom's distance to one of its 4 nearest neighbours changes by over 0.3 Å. Any band still running 120 minutes into the search is stopped, and so is any relaxation at 180 minutes.", "Fixed settings of the denser bands in PET-OMat: up to 12 hops that still have no saddle, and may decide the easiest path or the barrier that was asked for, get such bands from two starts, and keep the lower. Those have 7 to 35 images between their ends, whatever number the run has set, and springs of 5 eV/Å². FIRE moves them whole for up to 250 steps, and only then do their top images climb, by BFGS. They are given up 220 minutes into the search, and in this potential the search's other two limits on time are 180 minutes longer than usual.", "Fixed settings of DFT's correction of a hop: it takes up to 10 quasi-Newton steps, which start from the potential's force constants and move no atom over 0.2 Å. They end once the next is predicted to change the energy by under 0.02 eV, or 0.06 after the last that is allowed, and that change is added. A saddle whose first forces reach 0.15 eV/Å (rms) is also tested by a step off it, if any step is left.", "The values leave out spin–orbit coupling.", "The remaining notes are on the crystal's structure and ground state.", "r²SCAN can give a metal moments that are too large, or that the real one lacks, and can choose the wrong order."], "caution": "Some of these results are doubtful; see the notes after them.", "values": {"barrier_in_all_three_directions_eV": 4.75, "hops_calculated_in_DFT": [{"between": "B1 and B2", "length_Å": 4.59, "direction": "along ⟨021⟩", "saddle_above_the_lowest_form_eV": 4.75}, {"between": "B3 and B3", "length_Å": 4.62, "direction": "along ⟨012⟩", "saddle_above_the_lowest_form_eV": 4.93}], "energy_above_the_lowest_form_eV": {"B1": 0.0, "B2": 0.13}, "neighbours_of_the_moving_atom": {"at_the_limiting_saddle": "3 Mn at 1.81 to 1.95 Å, 1 B at 1.90 Å and 1 W at 2.01 Å", "nearest_other_atom_there": "W at 2.70 Å", "nearest_Mn_there_had_they_not_moved": "1.45 to 1.83 Å", "nearest_Mn_when_it_is_on_its_lattice_site": "4 at 2.26 Å"}, "size_correction_in_the_barrier_eV": -0.03, "by_the_learned_potential_alone": {"barrier_in_all_three_directions_eV": 3.97, "energies_along_the_limiting_hop_without_size_correction_eV": [0.0, 1.49, 3.3, 4.0, 3.23, 2.56, 3.76, 3.7, 3.69, 2.43, 0.07], "limiting_hop_bows_by_Å": 1.6}}, "structure": {"cell": {"a": 3.14, "b": 8.105, "c": 8.061}, "sites": [["W", "4d", 0, 0.1771, 0], ["Mo", "2a", 0, 0, 0.3265], ["Mn", "2a", 0, 0, 0.6797], ["Mn", "4e", 0.5, 0.2464, 0.7493], ["B", "2b", 0.5, 0, 0.1134], ["B", "2b", 0.5, 0, 0.88], ["B", "4e", 0.5, 0.1108, 0.5088]], "relaxed_in": "r²SCAN", "starting_structure": "a calculated one, made by putting other elements into a structure from the Materials Project or the Crystallography Open Database and relaxing it with the learned potential PET-OMat"}, "ground_state": {"method": "r²SCAN", "program": "dft", "energy_above_hull_meV_per_atom": 18, "magnetic_order": "antiferromagnetic"}, "notes_on_the_results": {"notes": ["As the potential relaxes it, without DFT, the vacancy is lowest at B1. It is 0.08 eV higher at B2 and 0.19 eV higher at B3.", "The path also needs 2 other kinds of hop, with lower saddles, which this calculation left to the potential.", "In the potential, and before any correction for the cell's size, the limiting hop has a resting place on the way, 1.45 eV below the saddle.", "The supercell's net moment is 0.4 μB with the vacancy at rest, and 0.1 at the saddle. Each was started from one pattern of spins, and other states of the spins or orbitals, which weren't searched, could shift the barrier.", "On the potential's vacancy and saddle, r²SCAN found forces of 0.17 eV/Å (rms). Relaxing them in r²SCAN moved atoms by up to 0.13 Å. That took 1 step for the vacancy and 2 steps for the saddle.", "Of 17 candidate hops, the potential has a finished band for 16. The search dropped 1 of the 17 beforehand, for lying over about 5 eV halfway or for sliding to another resting place. With no correction for the cell's size, it has the limiting hop's top at 4.00 eV. The lowest hops that this calculation left to the potential are one from B3 to B3, of 1.80 Å along b, with its top at 1.02 eV; one from B1 to B2, of 1.88 Å along c, at 1.27 eV; one from B2 to B3, of 3.12 Å in the bc plane, at 2.48 eV.", "The easiest path, which crosses the crystal along a, takes 3.30 eV, by a calculation that rests partly on structures which only the potential relaxed.", "The potential's own barrier is rough, as any over 3 eV is, since a potential learns few cells that are so squeezed. PET-OMat takes no spins as input, and learned mostly from parallel ones.", "In the supercell the potential has 3.03 eV for the saddle that limits its own easiest path, and on the same structures, with no atom moved, a second potential, MACE-MPA-0, has 2.41 eV."]}, "run_times": {"this_property": ["The learned potential PET-OMat, relaxations and nudged elastic bands for a vacancy's hops, then single points of the smaller cell in MACE-MPA-0 (79 atoms, at least 16 paths, minima and saddles relaxed again with 319 atoms): 78 min on 16 vCPUs (AMD EPYC).", "The learned potential PET-OMat, finite-difference Hessian to precondition DFT's steps, 4 runs (79 atoms): 34 to 54 s each on 4 vCPUs (Intel Xeon), summing to 2.6 min.", "r²SCAN single point, 16 runs (79 atoms, 4×4×4 k-mesh, spin-polarised): 2.5 to 10 min each on 16 vCPUs (Intel Xeon), summing to 1.8 h.", "Together these used 49 vCPU-hours."]}}